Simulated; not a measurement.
{"material": "amorphous Hf₂Si₂O₅N₂", "defect": "F in place of O", "method": "These results are calculated by density functional theory, in the hybrid HSE06 unless a key names another functional. The film is modelled by 6 periodic cells, with no surface, which were chosen from 12 for a low energy, a wide gap and few dangling bonds. First the learned potential PET-MAD-S 1.6 quenched them from the melt at about 70 K/ps, with springs to keep hot anions from pairing. r²SCAN then aged each by keeping whichever of over 100 local disturbances lowered it, and r²SCAN+rVV10 relaxed it to zero stress. Plain r²SCAN then relaxed its atoms once more. Each site is a random O atom of a cell. The film only relaxes about the defect, and isn't melted or annealed with it, so an impurity that was there during growth may be bonded otherwise. Our plane-wave PAW DFT code relaxed each charge at fixed volume and spin, first in r²SCAN (500 eV) from distorted starts and from the neighbouring charges' structures, and then in HSE06 (450 eV) from the best of those, at Γ. Spin–orbit coupling and zero-point motion are left out. Charged cells have Kumagai and Oba's correction, and vertical levels that of Gake et al., both in our own code, with the film's dielectric constants from perturbation theory in r²SCAN, at Γ in one to three of its cells.", "known_error": "In our tests, mostly on vacancies, H and main-group guests in oxides and nitrides, a site's thermodynamic level in HSE06 moved by 0.05 eV in VASP at the same structures (root mean square), by 0.2 in a cell four times as large, and by 0.2 with 60% more starts, which moved a mean of six sites by 0.1. Most hardly moved, and a few by 1 eV or more. Those starts moved HSE06's vertical levels by 0.4 eV, and formation energies in both HSE06 and r²SCAN by 0.2, apart from two sites in Si₃N₄. Where we compared them, HSE06's gaps of such cells lay from about 1.5 eV under measured ones (SiO₂ and AlN) to about 1 over (Nb₂O₅), so whether a level near an edge is in a real film's gap isn't settled.", "check_against_measurements": "We found no measured level of an identified defect in an amorphous nitride. In HSE06, eleven vertical levels in amorphous oxides were 0.9 eV from measured absorption, photoemission and detrapping energies (root mean square), which misses our bar of 0.6, though an absorption also has the attraction that these leave out. The error in a change was 1.2 eV, against 2.1 for predicting none. HSE06's thermodynamic levels in two silicate glasses failed against redox potentials in melts: under 80% of pairs were in order, and changes were worse than predicting none. A melt compensates each charge and these cells don't, and the errors follow the defect's charge, by about 1 eV for each unit.", "definitions": "A level is the Fermi level at which two relaxed charges are equal in energy, whatever barrier lies between them. A vertical level keeps the atoms of its first charge, and has no attraction between electron and hole. Each method's edges are its own highest filled and lowest empty levels of the same cell with nothing added. They can be tail states, and they and the film's own traps can lie on the miscoordinated atoms that a fast quench leaves. U is the level at which a charge gains an electron less that at which it loses one. It is given only at sites where every carrier is on or beside the defect, so its mean needn't be the difference of the mean levels. A carrier counts as spread if under about half of it lies in a sphere of 15 atoms' volume. So small a cell can't hold a shallow, hydrogen-like state. A state with no unpaired electron is spin-restricted. Each method has its own state of each charge, which is the lowest that it found, except that one with a spread carrier has to be 0.7 eV lower to count, and one with a carrier trapped elsewhere 0.5 eV. Charges that weren't tried can be lower, as the film itself can trap further carriers. A bond is any contact within 0.45 Å of the covalent radii's sum that no third atom bridges at over 80°. Formation energies have the Fermi level at the method's own valence edge, and exchange atoms with F₂ molecules and O₂ molecules. They leave out what the glass itself gained, where undoing the defect shows a gain. An atom's spin or share is that in its Voronoi cell.", "charges_tried": ["+1", "0", "−1"], "site": "2 of 6", "place_angstrom": [11.1, 9.52, 8.19], "bonds_of_the_O_that_was_there_in_r2scan": "Si at 1.63, Hf at 2.20, Hf at 2.37 Å", "the_host_cells_atoms_by_number_of_bonds_in_r2scan": {"Hf": {"5": 5, "6": 8, "7": 7}, "N": {"3": 13, "4": 7}, "O": {"2": 19, "3": 27, "4": 4}, "Si": {"4": 20}}, "structure_before_relaxing_made_from_the_r2scan_host": {"lattice_angstrom": [[11.455, 0.449, -0.121], [0.453, 11.034, -0.232], [-0.119, -0.224, 11.105]], "positions_angstrom": {"Hf1": [3.42, 9.98, 8.93], "Hf2": [8.61, 2.33, 2.65], "Hf3": [7.91, 3.06, 6.14], "Hf4": [0.25, 1.92, 4.17], "Hf5": [-0.2, 7.0, 1.95], "Hf6": [10.84, 3.93, 0.81], "Hf7": [9.55, 0.52, 7.88], "Hf8": [0.76, 9.98, 2.59], "Hf9": [3.11, 8.39, 0.63], "Hf10": [9.37, 10.28, 3.95], "Hf11": [5.69, 11.09, 10.83], "Hf12": [2.98, 0.39, 5.94], "Hf13": [1.41, 6.32, 4.52], "Hf14": [5.5, 1.24, 3.21], "Hf15": [6.29, 0.53, 7.94], "Hf16": [3.27, 5.1, 10.76], "Hf17": [2.29, 0.94, 0.86], "Hf18": [9.76, 4.88, 4.41], "Hf19": [0.36, 7.86, 10.0], "Hf20": [6.05, 4.34, 3.21], "N21": [8.46, 10.96, 8.68], "N22": [3.08, 7.4, 5.21], "N23": [2.16, 9.98, 4.39], "N24": [2.19, 0.65, 9.81], "N25": [6.29, 5.25, 1.44], "N26": [8.78, 5.88, 8.66], "N27": [7.44, 10.06, -0.13], "N28": [10.71, 1.06, 9.57], "N29": [4.09, 0.1, 4.29], "N30": [2.78, 10.25, 1.85], "N31": [2.93, 9.82, 6.92], "N32": [2.13, 4.4, 4.07], "N33": [8.01, 3.86, 4.06], "N34": [10.63, 3.36, 5.56], "N35": [4.58, 7.02, 0.16], "N36": [9.26, 3.08, 7.87], "N37": [-0.98, 0.41, 3.71], "N38": [7.49, 3.8, 10.07], "N39": [7.73, 6.61, -0.03], "N40": [6.3, 3.1, 7.65], "O41": [0.54, 2.04, 8.01], "O42": [11.2, 4.92, 7.79], "O43": [0.82, 2.33, 11.0], "O44": [6.53, 8.11, 1.75], "O45": [3.91, 3.89, 6.26], "O46": [6.66, 2.59, 2.12], "O47": [4.42, 1.39, 6.95], "O48": [9.49, 1.88, 0.83], "O49": [5.96, 2.63, 5.14], "O50": [1.79, 2.24, 2.57], "O51": [4.78, 4.09, 9.86], "O52": [4.21, 9.72, 10.9], "O53": [8.69, 5.34, 6.08], "O54": [2.98, 4.32, 1.33], "O55": [10.85, 6.48, 3.82], "O56": [11.58, 5.56, 1.39], "O57": [7.63, 0.85, 3.7], "O58": [8.05, 1.13, 6.52], "O59": [10.55, 3.53, 2.95], "O60": [0.82, 8.05, 5.99], "O61": [8.17, 8.98, 4.8], "O62": [8.71, 8.35, 9.28], "O63": [10.08, 4.25, 10.18], "O64": [1.64, 4.99, 6.46], "O65": [6.53, 10.06, 6.5], "O66": [4.14, 8.42, 3.0], "O67": [2.09, 8.86, 9.95], "O68": [10.26, 7.17, 10.86], "O69": [8.84, 4.33, 1.4], "O70": [5.84, 1.65, 9.82], "O71": [10.96, 9.1, 3.27], "O72": [1.96, 2.2, 5.59], "O73": [1.64, 7.04, 2.75], "O74": [5.02, 5.92, 3.86], "O75": [0.81, 6.73, 8.41], "O76": [0.7, 11.24, 0.86], "O77": [10.0, 7.54, 6.67], "O78": [10.16, 10.33, -0.39], "O79": [4.31, 3.11, 3.25], "O80": [2.22, 4.58, 9.08], "O81": [7.4, 7.52, 6.89], "O82": [6.23, 10.66, 1.88], "O83": [4.2, 1.37, 1.28], "O84": [5.68, 8.14, 5.05], "O85": [5.38, 10.52, 8.83], "O86": [10.32, 10.22, 5.98], "O87": [8.74, 9.53, 2.18], "O88": [1.95, 6.81, -0.15], "O89": [0.68, 8.61, 1.0], "Si90": [4.51, 7.39, 4.28], "Si91": [2.3, 8.82, 5.71], "Si92": [6.16, 6.86, 0.78], "Si93": [6.97, 8.68, 5.82], "Si94": [10.39, 0.79, 0.0], "Si95": [8.6, 9.83, 9.92], "Si96": [8.82, 6.91, 10.03], "Si97": [7.32, 9.5, 1.47], "Si98": [8.88, 4.2, 9.13], "Si99": [0.72, 1.46, 9.56], "Si100": [10.81, 3.46, 7.26], "Si101": [5.08, 2.83, 6.51], "Si102": [8.71, 6.62, 7.13], "Si103": [3.57, 9.97, 3.29], "Si104": [2.44, 3.81, 5.62], "Si105": [7.65, 4.93, 0.45], "Si106": [1.17, 5.21, 8.08], "Si107": [10.91, 8.87, 6.72], "Si108": [6.04, 3.24, 9.4], "Si109": [2.82, 3.57, 2.73], "F110": [11.1, 9.52, 8.19]}}, "gap_in_hse06_ev": 4.17, "gap_in_r2scan_ev": 3.25, "levels": [{"charges": "+1/0", "above_valence_edge_in_hse06_ev": 3.24, "below_conduction_edge_in_hse06_ev": 0.93, "above_valence_edge_in_r2scan_ev": 2.57, "notes_on_hse06": ["Here a carrier lies mainly on the film's atoms beyond the defect's first neighbours at charge 0, in a trap that the film has anyway or that the defect made."]}, {"charges": "0/−1", "above_valence_edge_in_hse06_ev": 3.87, "below_conduction_edge_in_hse06_ev": 0.31, "above_valence_edge_in_r2scan_ev": 3.21, "notes_on_hse06": ["Here a carrier lies mainly on the film's atoms beyond the defect's first neighbours at charge 0, in a trap that the film has anyway or that the defect made."]}], "vertical_levels": [{"from_charge": "−1", "to_charge": "0", "above_valence_edge_in_hse06_ev": 0.12, "below_conduction_edge_in_hse06_ev": 4.05}], "states_in_hse06": [{"charge": "+1", "unpaired_electrons": 0, "lowest_of_the_charges_tried_at_fermi_levels": "below 3.24 eV", "formation_energy_in_hse06_ev": -2.1, "formation_energy_in_r2scan_ev": -1.46, "correction_included_in_hse06_ev": 0.09, "bonds_of_the_added_F": "Si at 1.64, Hf at 2.36 Å", "unpaired_electrons_tried_in_either_method": [0], "starts": {"HSE06": 1, "r²SCAN": 8}, "largest_force_ev_per_angstrom": 0.037, "relaxed_positions_of_atoms_that_moved_over_0.15_angstrom": {"Hf1": [3.28, 9.94, 9.05], "Hf5": [-0.84, 7.32, 2.21], "Hf6": [10.78, 4.17, 0.81], "Hf7": [9.48, 0.86, 7.93], "Hf9": [3.27, 8.35, 0.73], "Hf10": [9.5, 10.73, 4.4], "Hf15": [6.04, 0.45, 8.06], "Hf19": [0.48, 7.51, 10.31], "N21": [8.4, 11.08, 8.59], "N26": [8.64, 5.91, 8.56], "N34": [10.7, 3.51, 5.54], "N35": [4.58, 6.97, -0.01], "N37": [-0.84, 0.5, 3.8], "N40": [6.33, 2.89, 7.64], "O44": [6.33, 8.11, 1.61], "O49": [6.03, 2.47, 5.15], "O55": [10.74, 6.64, 4.04], "O56": [11.16, 5.9, 1.51], "O57": [7.74, 0.83, 3.56], "O58": [8.57, 1.27, 6.07], "O61": [8.2, 9.26, 4.76], "O62": [8.54, 8.43, 9.16], "O67": [2.02, 8.84, 10.18], "O68": [10.13, 7.17, 10.65], "O71": [10.72, 9.36, 3.52], "O73": [1.32, 7.5, 2.96], "O75": [0.99, 6.72, 8.5], "O78": [10.06, 10.44, -0.46], "O81": [7.41, 7.58, 6.69], "O82": [6.43, 10.56, 1.97], "O83": [4.2, 1.24, 1.43], "O84": [5.72, 8.24, 4.89], "O85": [5.26, 10.46, 8.92], "O86": [10.46, 10.29, 6.34], "O87": [8.81, 8.75, 1.88], "O88": [2.02, 6.74, 0.13], "O89": [0.25, 8.61, 1.1], "Si93": [6.99, 8.79, 5.69], "Si96": [8.69, 6.99, 9.9], "Si97": [7.4, 9.32, 1.4], "F110": [11.22, 9.26, 8.36]}}, {"charge": "0", "unpaired_electrons": 1, "carriers": "some trapped elsewhere in the film", "lowest_of_the_charges_tried_at_fermi_levels": "above 3.24 eV and below 3.87 eV", "formation_energy_in_hse06_ev": 1.14, "formation_energy_in_r2scan_ev": 1.12, "bonds_of_the_added_F": "Si at 1.64, Hf at 2.35 Å", "atoms_with_most_spin": [{"atom": "Hf12", "spin": 0.32, "from_the_added_atom_angstrom": 5.2, "bonds": "N at 2.04, O at 2.12, O at 2.13, N at 2.15, N at 2.23 Å"}, {"atom": "Hf4", "spin": 0.29, "from_the_added_atom_angstrom": 6.3, "bonds": "N at 2.03, O at 2.06, N at 2.10, O at 2.20, O at 2.22 Å"}], "other_minima": [{"uncorrected_energy_over_this_in_hse06_ev": 1.48, "unpaired_electrons": 1, "carriers": "on or beside the defect"}], "unpaired_electrons_tried_in_either_method": [1], "starts": {"HSE06": 3, "r²SCAN": 18}, "largest_force_ev_per_angstrom": 0.043, "relaxed_positions_of_atoms_that_moved_over_0.15_angstrom": {"Hf1": [3.25, 9.97, 9.03], "Hf4": [0.37, 2.01, 4.22], "Hf5": [-0.82, 7.34, 2.25], "Hf6": [10.78, 4.18, 0.83], "Hf7": [9.46, 0.84, 7.94], "Hf9": [3.26, 8.35, 0.72], "Hf10": [9.5, 10.72, 4.4], "Hf12": [2.72, 0.4, 5.82], "Hf15": [5.99, 0.44, 8.01], "Hf17": [2.2, 0.95, 0.99], "Hf19": [0.45, 7.56, 10.33], "N21": [8.37, 11.07, 8.58], "N23": [2.21, 9.79, 4.43], "N24": [2.13, 0.68, 9.95], "N26": [8.63, 5.88, 8.54], "N35": [4.59, 6.95, 0.0], "N40": [6.31, 2.85, 7.63], "O43": [0.72, 2.42, 11.07], "O44": [6.38, 8.08, 1.61], "O45": [4.07, 3.93, 6.2], "O49": [6.02, 2.48, 5.13], "O55": [10.74, 6.62, 4.05], "O56": [11.12, 5.92, 1.5], "O57": [7.69, 0.78, 3.58], "O58": [8.57, 1.26, 6.07], "O61": [8.23, 9.21, 4.74], "O62": [8.47, 8.41, 9.14], "O64": [1.77, 5.05, 6.55], "O67": [2.01, 8.86, 10.17], "O68": [10.12, 7.18, 10.6], "O71": [10.76, 9.35, 3.57], "O72": [2.02, 2.39, 5.65], "O73": [1.33, 7.43, 2.93], "O75": [0.95, 6.74, 8.53], "O78": [10.09, 10.37, -0.54], "O81": [7.4, 7.54, 6.66], "O82": [6.4, 10.53, 1.96], "O83": [4.2, 1.23, 1.41], "O84": [5.73, 8.24, 4.86], "O85": [5.24, 10.45, 8.89], "O86": [10.46, 10.28, 6.34], "O87": [8.84, 8.79, 1.9], "O88": [2.01, 6.75, 0.11], "O89": [0.25, 8.63, 1.14], "Si93": [7.01, 8.77, 5.67], "Si96": [8.68, 6.97, 9.88], "Si97": [7.41, 9.33, 1.4], "Si104": [2.55, 3.94, 5.63], "F110": [11.21, 9.26, 8.35]}}, {"charge": "−1", "unpaired_electrons": 0, "carriers": "on or beside the defect", "lowest_of_the_charges_tried_at_fermi_levels": "above 3.87 eV", "formation_energy_in_hse06_ev": 5.01, "formation_energy_in_r2scan_ev": 4.32, "correction_included_in_hse06_ev": 0.1, "bonds_of_the_added_F": "Si at 1.71, Hf at 2.58, Hf at 2.70 Å", "shortest_new_or_shortened_unbridged_contacts_between_the_films_cations": ["Hf10–Si107 at 2.87 Å"], "other_minima": [{"uncorrected_energy_over_this_in_hse06_ev": -0.44, "unpaired_electrons": 0, "carriers": "some trapped elsewhere in the film"}, {"uncorrected_energy_over_this_in_hse06_ev": -0.21, "unpaired_electrons": 2, "carriers": "some trapped elsewhere in the film"}], "unpaired_electrons_tried_in_either_method": [0, 2], "starts": {"HSE06": 3, "r²SCAN": 18}, "largest_force_ev_per_angstrom": 0.027, "relaxed_positions_of_atoms_that_moved_over_0.15_angstrom": {"Hf4": [0.04, 1.64, 4.6], "Hf5": [-0.81, 7.27, 2.26], "Hf6": [10.8, 4.06, 0.9], "Hf7": [9.65, 0.82, 7.79], "Hf9": [3.33, 8.38, 0.63], "Hf10": [9.57, 10.73, 4.49], "Hf14": [5.56, 1.11, 3.14], "Hf19": [0.46, 7.65, 10.25], "N21": [8.52, 10.97, 8.51], "N26": [8.62, 5.83, 8.56], "N34": [10.7, 3.6, 5.63], "N35": [4.62, 6.89, 0.02], "N37": [-1.13, 0.42, 3.46], "O41": [0.61, 2.27, 8.12], "O42": [11.16, 5.07, 7.91], "O44": [6.36, 8.12, 1.54], "O49": [5.96, 2.8, 5.17], "O51": [4.73, 3.93, 9.91], "O52": [4.36, 9.55, 10.79], "O55": [10.7, 6.63, 4.06], "O56": [11.09, 5.81, 1.59], "O58": [8.06, 1.16, 6.36], "O61": [8.16, 9.27, 4.67], "O62": [8.55, 8.34, 9.16], "O67": [2.07, 8.91, 10.1], "O68": [10.21, 7.1, 10.58], "O71": [10.73, 9.35, 3.54], "O73": [1.26, 7.42, 2.95], "O75": [0.97, 6.81, 8.5], "O78": [10.21, 10.33, -0.61], "O81": [7.45, 7.56, 6.65], "O82": [6.51, 10.54, 1.91], "O83": [4.26, 1.17, 1.32], "O84": [5.73, 8.18, 4.85], "O86": [11.13, 11.94, 5.74], "O87": [8.86, 8.69, 1.83], "O88": [2.01, 6.83, 0.07], "O89": [0.22, 8.59, 1.11], "Si93": [6.99, 8.77, 5.64], "Si95": [8.63, 9.85, 9.76], "Si96": [8.74, 6.9, 9.9], "Si97": [7.46, 9.3, 1.34], "Si100": [10.85, 3.61, 7.32], "Si107": [10.67, 8.94, 6.45], "F110": [11.14, 9.53, 7.98]}}]}